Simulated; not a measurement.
{"formula": "Bi3ZrNbO9", "space_group": "P2_1", "property": "spin–orbit splittings at the band edges", "method": {"name": "r²SCAN with spin–orbit coupling", "program": "dft", "known_error": "In our tests on 11 semiconductors with no atom heavier than tellurium, r²SCAN's split-off energies were typically 5% under the measured ones (in Carrier and Wei, arXiv:cond-mat/0403409), while its gaps are usually too narrow, and its spin splittings have had only one test against measurement (Sakano et al., arXiv:1205.3005)."}, "notes": ["The bands, and so the gap, were made self-consistent with spin–orbit coupling, with no atom moved.", "Coordinates of k are in the reciprocal axes of the conventional cell.", "The remaining notes are on the crystal's structure and ground state.", "With spin–orbit coupling a gap in r²SCAN is usually too narrow, so it needn't be nearer the real one than the gap without."], "values": {"r²SCAN_gap_without_the_coupling_eV": 3.31, "r²SCAN_gap_with_the_coupling_eV": 2.86, "valence_top_at": "near k = (0.25, 0, −0.17)", "conduction_bottom_at": "near k = (0.04, 0, −0.29)", "valence_spin_splitting_meV": 2, "conduction_spin_splitting_meV": 170, "conduction_spin_splitting_coefficient_α_eV_Å": 0.89}, "structure": {"cell": {"a": 5.5, "b": 5.569, "c": 13.308, "beta": 101.78}, "sites": [["Bi", "2a", 0.0132, 0, 0.095], ["Bi", "2a", 0.2584, 0.0152, 0.4969], ["Bi", "2a", 0.4248, 0.9689, 0.9002], ["Zr", "2a", 0.3341, 0.5731, 0.6727], ["Nb", "2a", 0.161, 0.5743, 0.3253], ["O", "2a", 0.0227, 0.5733, 0.1883], ["O", "2a", 0.0187, 0.8117, 0.6253], ["O", "2a", 0.0905, 0.2978, 0.6253], ["O", "2a", 0.2269, 0.7754, 0.9984], ["O", "2a", 0.2618, 0.2717, 1.0003], ["O", "2a", 0.3358, 0.6021, 0.8212], ["O", "2a", 0.338, 0.618, 0.5023], ["O", "2a", 0.3464, 0.89, 0.332], ["O", "2a", 0.467, 0.4039, 0.3306]], "relaxed_in": "r²SCAN", "starting_structure": "a guess, made by putting other elements into another crystal's structure, and relaxing or resizing it with learned potentials"}, "ground_state": {"method": "r²SCAN", "program": "dft", "energy_above_hull_meV_per_atom": 5, "magnetic_order": "none"}, "notes_on_the_results": {"notes": ["Without the coupling, neither edge is a threefold level that lies clear of the other bands, so no split-off energy is given.", "Spins at the valence edge: the band's two branches lie 2.0 meV apart. The edge is a valley away from the k-points at which time reversal makes them meet, so it has no linear coefficient.", "Spins at the conduction edge: the band's two branches lie 174 meV apart. The edge lies 0.120 Å⁻¹ from the zone-boundary point k = (0, 0, 0.5), where time reversal makes them meet, and 47 meV lower than the band there. Near that point they part by 2αk, with a linear coefficient α of 0.89 eV Å roughly along [2 0 1], 0.59 roughly along [3 0 −1], and next to nothing at right angles to both. The spins turn the opposite way to k as k goes round the point, in Dresselhaus's pattern. Their component along any one axis makes up at most 89% of their squared length, with each direction of k weighted by its splitting squared. But the spin–orbit field that splits the branches keeps less to one axis than the spins do, since they follow it more fully along some axes than along others. The field's share, which is the largest α² over the sum of α² along α's three principal axes, is 69%, and counts as the overall share. Rashba's pattern makes up 14% of the spins' squared length, with the same weights.", "The remaining notes are on the crystal's structure and ground state.", "Without spin–orbit coupling, a wide gap in r²SCAN of an oxide of Bi is typically within about 10% of the measured edge of absorption."]}, "run_times": {"this_property": ["r²SCAN+SOC single point with band energies (28 atoms, 30 k-points, with a search for the band edges over many further k-points): 2.5 min on 16 vCPUs (AMD EPYC)."]}}